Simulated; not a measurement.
{"formula": "Ag2AuGa2", "space_group": "C2/c", "property": "relaxed structure and formation energy", "method": {"name": "r²SCAN", "program": "dft", "known_error": "On alloys and other crystals with few anions or none in our tests, it missed measured formation enthalpies by 0.05 eV per atom and volumes by 1.5% on average. Its competing phases and elements may have used any of our builds. Put on one zero, their energies agreed within 0.13 meV per atom in nine of ten, but about one magnetic run in fifty ended in another state."}, "notes": ["A learned potential took the relaxation's first steps, and DFT finished it. No distortion of lower symmetry was looked for, except any that an order of spins or orbitals brings, so the crystal may be unstable against one.", "The values with spin–orbit coupling rest on a further run, with no atom moved. All the others leave it out.", "The hull is built from a list of measured and predicted phases of these elements, in the same method. Most of those were relaxed by a learned potential and then loosely by DFT, which in a few left the potential's cell as it was.", "In our tests the cohesive energies of 22 transition metals missed by 0.4 eV per atom on average, and a compound carries its elements' errors in proportion.", "The states at the Fermi level are averaged over about 0.1 eV.", "The formation energy is relative to fcc Ag, fcc Au and α-Ga.", "Our list of phases has no other structure of this formula, so none was compared."], "values": {"formation_energy_eV_per_atom": -0.025, "energy_above_hull_meV_per_atom": 110, "cohesive_energy_eV_per_atom": 2.99, "band_gap_eV": 0.0, "states_at_fermi_level_per_eV_per_atom": 0.27, "unenhanced_sommerfeld_coefficient_mJ_per_K2_per_mol_of_atoms": 0.64, "density_g_per_cm3": 10.43, "volume_Å3_per_atom": 17.58, "magnetic_order": "none", "formation_energy_with_spin_orbit_eV_per_atom": -0.03, "band_gap_with_spin_orbit_eV": 0.0, "states_at_fermi_level_with_spin_orbit_per_eV_per_atom": 0.27, "dimensions_of_bonding": 3, "is_polar": false, "nearest_neighbours_Å": {"Au–Ga": 2.58, "Ag–Ga": 2.63}, "neighbours": {"Ag": "5 Ga at 2.63 to 2.92 Å, 3 Ag (1 at 2.84, 1 at 2.91 and 1 at 3.10 Å) and 2 Au at 2.93 and 2.97 Å", "Au": "6 Ga (2 at 2.58, 2 at 2.75 and 2 at 3.05 Å) and 4 Ag (2 at 2.93 and 2 at 2.97 Å)", "Ga": "3 Au (1 at 2.58, 1 at 2.75 and 1 at 3.05 Å), 5 Ag at 2.63 to 2.92 Å and 2 Ga at 2.95 and 3.22 Å"}, "lowest_mixture_of_other_formulas": [{"formula": "AuGa2", "space_group": "Fm-3m", "share_of_atoms": 0.6, "formation_energy_eV_per_atom": -0.225, "structure_is_from": "the Materials Project"}, {"formula": "Ag", "share_of_atoms": 0.4}], "energy_above_that_mixture_meV_per_atom": 110}, "structure": {"cell": {"a": 8.291, "b": 6.75, "c": 7.229, "beta": 119.6}, "sites": [["Ag", "8f", 0.152, 0.0466, 0.4608], ["Au", "4e", 0, 0.666, 0.25], ["Ga", "8f", 0.121, 0.3215, 0.1544]], "relaxed_in": "r²SCAN", "before_relaxation": {"source": "a calculated one from the Alexandria database", "space_group": "C2/c", "cell": {"a": 8.255, "b": 6.865, "c": 7.278, "beta": 118.42}, "sites": [["Ag", "8f", 0.1539, 0.049, 0.4597], ["Au", "4e", 0, 0.6694, 0.25], ["Ga", "8f", 0.1246, 0.321, 0.1554]]}}, "notes_on_the_results": {"notes": ["No lower state came from starting with parallel spins."]}, "run_times": {"relaxation_and_ground_state": ["The learned potential PET-MAD, first guess at the structure, which DFT may not use (10 atoms): 15 s on 4 vCPUs (AMD EPYC).", "r²SCAN single point, 2 runs (10 atoms): 14 s (60 k-points, spin-polarised) and 14 s (192 k-points, light settings) on 4 vCPUs.", "r²SCAN single point, 3 runs (10 atoms): from 4 s (192 k-points, spin-polarised, light settings) to 16 s (567 k-points) on 16 vCPUs, summing to 25 s.", "r²SCAN relaxation, 2 runs (10 atoms): 28 s (245 k-points, 9 steps) and 62 s (567 k-points, 5 steps) on 16 vCPUs.", "r²SCAN single point with band energies (10 atoms, 240 k-points, bands at 320 k-points): 13 s on 16 vCPUs (AMD EPYC).", "r²SCAN single point with density of states (10 atoms, 128 k-points, 1,024-point k-mesh for the density of states): 9 s on 16 vCPUs (AMD EPYC).", "r²SCAN+SOC single point with density of states (10 atoms, 128 k-points, 1,024-point k-mesh for the density of states): 51 s on 16 vCPUs (Intel Xeon).", "Together these used 53 vCPU-minutes."]}}